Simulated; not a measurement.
{"series": "Ga through openings in monolayer 1T-SnS₂", "what_changes": "the opening", "about": "These values are gathered from the members' own records, and the series may have further members that aren't given here. A pair of members is compared in the methods that have both. The methods disagree on it if two put it in opposite orders, each by more than any stated margin, and it's otherwise too close to tell if one is within that margin. Signs are counted likewise. A percentage is null where the mean size is within the margin. Agreement between methods doesn't show that they're right.", "quantities": [{"quantity": "the barrier for one neutral atom to pass through, from where it lands on the upper face (0 where it falls into the opening; a low one can hide a deep trap, as it leaves out the energy to get away), in eV", "methods_and_checks": ["Plane-wave PAW DFT in our DFT code, on a neutral, free-standing sheet. r²SCAN+rVV10 (in TaS₂ and NbS₂, rev-vdW-DF2) relaxed the minima and paths, which the learned potential PET-MAD-S 1.6 proposed, and the other functionals are single points at its structures. The barriers are unchecked, as we found no measured one for a metal's passage through a known opening. Against related measurements, mostly on supported sheets or bulk crystals, r²SCAN+rVV10 missed two of our marks. Taking a top under the free atom's energy plus 0.3 eV as passable, it gave 4 of 5 reported outcomes (3 of them inferred with DFT's help), but not the only one that was blocked, Au at bilayer silica. For K on graphene it gave a binding 46% (0.46 eV) stronger, and a height just over 7% lower, than those on graphite, against marks of 25% and 7%. It met our marks on 6 bond lengths in graphene's holes (1.2% off on average; 4 are EXAFS fits of N-doped carbon powders) and on adatoms' sites and magnetism (5 of 6 right, but not Co's site). The search can miss a lower path or minimum. A second one, with other random starts and twice the effort, moved 5 of 58 random cases' barriers by over 0.1 eV: one down by 0.4 eV (53%), and four up by 8 to 14%. Another learned potential led DFT to a barrier over 0.1 eV lower in 2 of 27 (by 4 to 5%), and to such a deeper minimum in 1 of 28 (by 7% of its binding). Cells about twice as large moved 10 barriers by 0.05 eV on average (1.5% of their mean, but 45% of the smallest), and their binding energies by up to 7%, though the cases that depend most on the k-mesh weren't among them. In 4 cases VASP, on the same structures, differed by up to 0.02 eV in the barrier (at most 8%) and up to 0.13 eV in the binding energy (29% of that one)."], "members": [{"member": "no defect", "note": "A trap lies on the path, out of which the atom has to climb about 3.5 eV in r²SCAN+rVV10, more than the barrier from above.", "r²SCAN+rVV10": 3.0, "HSE06+rVV10": 2.88, "rev-vdW-DF2": 2.96, "RPBE": 2.96}, {"member": "one S vacancy in the upper face", "note": "On the way from below the atom meets a trap, out of which it has to climb about 1.9 eV in r²SCAN+rVV10, more than the barrier from that side.", "r²SCAN+rVV10": 0.91, "HSE06+rVV10": 0.91, "rev-vdW-DF2": 1.21, "RPBE": 1.35}, {"member": "two S vacancies, one in each face and as close as they can be", "note": "The finer k-mesh moved r²SCAN+rVV10's barrier from 0.70 to 0.49 eV, so it probably depends on the cell's size too. On that mesh the guest leaves a band partly filled, which at this coverage costs an energy that a lone atom wouldn't pay.", "r²SCAN+rVV10": 0.49, "HSE06+rVV10": 0.43, "rev-vdW-DF2": 0.99, "RPBE": 1.12}], "agreement": {"margin": 0.1, "all methods": {"on_each_member's_sign": {"agree": 3, "disagree": 0}, "on_each_pair's_order": {"agree": 3, "disagree": 0}}, "HSE06+rVV10 against r²SCAN+rVV10": {"on_each_member's_sign": {"agree": 3, "disagree": 0}, "on_each_pair's_order": {"agree": 3, "disagree": 0}, "mean_difference": -0.06, "mean_absolute_difference_as_percent_of_the_mean_size": 4.1, "mean_absolute_difference_in_changes_between_members_as_percent_of_their_mean_size": 4.8}, "rev-vdW-DF2 against r²SCAN+rVV10": {"on_each_member's_sign": {"agree": 3, "disagree": 0}, "on_each_pair's_order": {"agree": 3, "disagree": 0}, "mean_difference": 0.253, "mean_absolute_difference_as_percent_of_the_mean_size": 19.1, "mean_absolute_difference_in_changes_between_members_as_percent_of_their_mean_size": 21.5}, "RPBE against r²SCAN+rVV10": {"on_each_member's_sign": {"agree": 3, "disagree": 0}, "on_each_pair's_order": {"agree": 3, "disagree": 0}, "mean_difference": 0.343, "mean_absolute_difference_as_percent_of_the_mean_size": 25.2, "mean_absolute_difference_in_changes_between_members_as_percent_of_their_mean_size": 26.7}}}, {"quantity": "the atom's binding energy in the deepest minimum that was found at the opening with the sheet's atoms in their places, from the free atom (positive where it binds), in eV", "methods_and_checks": ["Plane-wave PAW DFT in our DFT code, on a neutral, free-standing sheet. r²SCAN+rVV10 (in TaS₂ and NbS₂, rev-vdW-DF2) relaxed the minima and paths, which the learned potential PET-MAD-S 1.6 proposed, and the other functionals are single points at its structures. The barriers are unchecked, as we found no measured one for a metal's passage through a known opening. Against related measurements, mostly on supported sheets or bulk crystals, r²SCAN+rVV10 missed two of our marks. Taking a top under the free atom's energy plus 0.3 eV as passable, it gave 4 of 5 reported outcomes (3 of them inferred with DFT's help), but not the only one that was blocked, Au at bilayer silica. For K on graphene it gave a binding 46% (0.46 eV) stronger, and a height just over 7% lower, than those on graphite, against marks of 25% and 7%. It met our marks on 6 bond lengths in graphene's holes (1.2% off on average; 4 are EXAFS fits of N-doped carbon powders) and on adatoms' sites and magnetism (5 of 6 right, but not Co's site). The search can miss a lower path or minimum. A second one, with other random starts and twice the effort, moved 5 of 58 random cases' barriers by over 0.1 eV: one down by 0.4 eV (53%), and four up by 8 to 14%. Another learned potential led DFT to a barrier over 0.1 eV lower in 2 of 27 (by 4 to 5%), and to such a deeper minimum in 1 of 28 (by 7% of its binding). Cells about twice as large moved 10 barriers by 0.05 eV on average (1.5% of their mean, but 45% of the smallest), and their binding energies by up to 7%, though the cases that depend most on the k-mesh weren't among them. In 4 cases VASP, on the same structures, differed by up to 0.02 eV in the barrier (at most 8%) and up to 0.13 eV in the binding energy (29% of that one)."], "members": [{"member": "no defect", "note": "In r²SCAN+rVV10 a minimum with an atom of the sheet out of its place lies 0.68 eV deeper.", "r²SCAN+rVV10": 2.25, "HSE06+rVV10": 2.21, "rev-vdW-DF2": 2.41, "RPBE": 1.85}, {"member": "one S vacancy in the upper face", "note": "In r²SCAN+rVV10 a minimum with an atom of the sheet out of its place lies 0.71 eV deeper.", "r²SCAN+rVV10": 2.66, "HSE06+rVV10": 2.65, "rev-vdW-DF2": 2.71, "RPBE": 2.18}, {"member": "two S vacancies, one in each face and as close as they can be", "note": "The finer k-mesh moved r²SCAN+rVV10's barrier from 0.70 to 0.49 eV, so it probably depends on the cell's size too. On that mesh the guest leaves a band partly filled, which at this coverage costs an energy that a lone atom wouldn't pay.", "r²SCAN+rVV10": 2.2, "HSE06+rVV10": 2.11, "rev-vdW-DF2": 2.28, "RPBE": 1.75}], "agreement": {"margin": 0.1, "all methods": {"on_each_member's_sign": {"agree": 3, "disagree": 0}, "on_each_pair's_order": {"agree": 2, "disagree": 0, "too_close_to_tell": 1}}, "HSE06+rVV10 against r²SCAN+rVV10": {"on_each_member's_sign": {"agree": 3, "disagree": 0}, "on_each_pair's_order": {"agree": 2, "disagree": 0, "too_close_to_tell": 1}, "mean_difference": -0.0467, "mean_absolute_difference_as_percent_of_the_mean_size": 2.0, "mean_absolute_difference_in_changes_between_members_as_percent_of_their_mean_size": 17.4}, "rev-vdW-DF2 against r²SCAN+rVV10": {"on_each_member's_sign": {"agree": 3, "disagree": 0}, "on_each_pair's_order": {"agree": 2, "disagree": 0, "too_close_to_tell": 1}, "mean_difference": 0.0967, "mean_absolute_difference_as_percent_of_the_mean_size": 4.1, "mean_absolute_difference_in_changes_between_members_as_percent_of_their_mean_size": 23.9}, "RPBE against r²SCAN+rVV10": {"on_each_member's_sign": {"agree": 3, "disagree": 0}, "on_each_pair's_order": {"agree": 2, "disagree": 0, "too_close_to_tell": 1}, "mean_difference": -0.443, "mean_absolute_difference_as_percent_of_the_mean_size": 18.7, "mean_absolute_difference_in_changes_between_members_as_percent_of_their_mean_size": 17.4}}}]}